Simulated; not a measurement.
{"material": "LaScO₃/SrTiO₃ on DyScO₃(001)", "family": "junctions of perovskite oxides", "design": {"substrate": "DyScO3", "face": "001", "first": "LaScO3", "second": "SrTiO3"}, "junction": "LaScO₃/SrTiO₃ on DyScO₃(001)", "structure": "perovskite", "substrate": "DyScO₃", "face": "(001)", "method": {"program": "dft", "version": "0.2.0 for most permittivities and relaxations of superlattices", "settings": "PAW at 520 eV. Each layer is relaxed in r²SCAN as a strained bulk crystal. Its band edges are those of a dielectric-dependent hybrid, which is PBE0 with its share of exact exchange set once to the inverse of the layer's electronic permittivity in r²SCAN. r²SCAN adds the shifts from a finer k-mesh and from spin–orbit coupling. The potentials at the atoms of an r²SCAN superlattice line up the two layers, whose middles are held while the interfaces relax, and the barriers are the mean of its two interfaces'."}, "check_against_measurements": {"summary": "The barrier for holes was compared with five measured junctions (Schafranek et al., 2011; Treske et al., 2015; Baniecki et al., 2017; Kim et al., 2019; Hoffmann et al., 2026), which are too few for a verdict. Two of the five are photoemission values that their authors think 0.3 and 0.4 eV too small, and two more junctions were left out since laboratories disagree. Its mean error was 0.58 eV in a value, more than the measured values' mean size of 0.34 eV, and 0.43 eV in a change between two junctions, which beats predicting no change (0.73 eV) only through one of the five. Two barriers calculated as 1.1 eV were measured as 0.16 and 0.30 eV, and one calculated as −0.54 eV as 0.15 eV. HSE06, which hadn't been chosen beforehand, did better on the same five, with 0.37 eV in a value and 0.16 eV in a change. The barrier for electrons did worse than predicting no change, with a mean error of 1.2 eV on six junctions, whose values were derived from valence offsets and gaps, or from tunnelling fits that their authors call underestimates (Kim et al., 2017 and 2019; Cho et al., 2021). Alloys and the gaps are unchecked.", "properties": {"barrier for holes": {"bar": "missed, with too few cases, an error in a change of 0.43 eV, against a bar of 0.35 and 0.73 for predicting no change, and an error in a value of 0.58 eV, against a bar of 0.17", "least_change_taken_as_resolved": "0.75 eV"}}, "failed": {"barrier for electrons": "an error in a change of 0.83 eV, against a bar of 0.13 and 0.27 for predicting no change"}}, "warnings": "An alloy is one small ordered cell, the interfaces are undoped, and the atoms don't vibrate. Whether a layer could be grown, or would relax its strain, separate or take another structure, is untested. Each bulk layer keeps a centre of inversion, so a ferroelectric is calculated unpolarised. The superlattice's free planes can polarise. In five junctions with a titanate, barring their moves in the plane changed the r²SCAN line-up by up to 0.05 eV. Relaxed in the DFT code's r²SCAN, eleven alloys' lattice constants lay from 0.1% below to 0.8% above the interpolated ones, so an alloy's strains can be out by that much. Two B cations in equal amounts are in rock-salt order, whose gap may be far from a random alloy's. The layers share an AO plane at one interface and a BO₂ plane at the other, and the barriers are the mean of the two. Those planes leave no charge even where the cations' valences differ, so any electron gas is left out.", "definitions": "The barrier for electrons is the second layer's conduction edge less the first's, and that for holes is the first's valence edge less the second's. Of the four methods, the last is the result, and the only one that the check against measurements speaks of. The substrate only sets the lattice in the plane. Strain is positive under tension, against a lattice that in an alloy is interpolated linearly between calculated ones.", "barriers_from_the_first_layer_into_the_second_eV": {"r²SCAN": {"electrons": -2.233, "holes": 0.024}, "HSE06": {"electrons": -2.46, "holes": 0.001}, "dielectric-dependent hybrid": {"electrons": -2.563, "holes": -0.209}, "that hybrid with spin–orbit coupling": {"electrons": -2.575, "holes": -0.208}}, "calculated_alignment": "straddling (type I)", "layers": [{"material": "LaScO₃", "is_an_ordered_model_of_an_alloy": false, "strains_along_the_cell_vectors_in_the_plane_percent": [-2.9, -2.9], "principal_strains_in_the_plane_percent": [-2.9, -2.9], "strain_along_the_growth_percent": 2.51, "mean_bonds_A": {"Sc–O": 2.08}, "mean_B_O_B_angles_degrees": {"in the plane": 147.7, "across the plane": 151.8}, "electronic_permittivity_r2scan": 4.66, "share_of_exact_exchange": 0.215, "orbitals_of_the_edges_r2scan": {"valence": {"O 2p": 0.958, "Sc 3p": 0.005, "La 5p": 0.011, "La 5d": 0.019, "La 4f": 0.006}, "conduction": {"O 2p": 0.029, "Sc 3d": 0.633, "La 5d": 0.12, "La 4f": 0.216}}, "gap_eV": {"r²SCAN": 4.498, "HSE06": 5.824, "dielectric-dependent hybrid": 6.212, "that hybrid with spin–orbit coupling": 6.212}, "structure_before_relaxing_A": {"symbols": ["O", "O", "O", "O", "O", "O", "O", "O", "O", "O", "O", "O", "Sc", "Sc", "Sc", "Sc", "La", "La", "La", "La"], "cell": [[5.567, 0.0, 0.0], [0.0, 5.567, 0.0], [0.0, 0.0, 8.25119]], "positions": [[1.252575, 1.530925, -0.206297], [4.036075, 1.252575, 0.206297], [1.530925, 4.314425, -0.206297], [4.314425, 4.036075, 0.206297], [0.278326, 0.0, 2.062798], [2.505174, 2.7835, 2.062798], [1.252575, 1.530925, 4.331892], [4.036075, 1.252575, 3.919298], [1.530925, 4.314425, 4.331892], [4.314425, 4.036075, 3.919298], [-0.278326, 0.0, 6.188393], [3.061826, 2.7835, 6.188393], [0.0, 0.0, 0.0], [2.7835, 2.7835, 0.0], [0.0, 0.0, 4.125595], [2.7835, 2.7835, 4.125595], [2.7835, 0.0, 2.062798], [0.0, 2.7835, 2.062798], [2.7835, 0.0, 6.188393], [0.0, 2.7835, 6.188393]]}, "structure_after_relaxing_A": {"symbols": ["O", "O", "O", "O", "O", "O", "O", "O", "O", "O", "O", "O", "Sc", "Sc", "Sc", "Sc", "La", "La", "La", "La"], "cell": [[5.567, 0.0, 0.0], [0.0, 5.567, 0.0], [0.0, 0.0, 8.310597]], "positions": [[1.124443, 1.661438, 7.885599], [3.907943, 1.122062, 0.424998], [1.659057, 4.444938, 7.885599], [4.442557, 3.905562, 0.424998], [0.506099, 0.13057, 2.077649], [2.277401, 2.91407, 2.077649], [1.124443, 1.661438, 4.580296], [3.907943, 1.122062, 3.730301], [1.659057, 4.444938, 4.580296], [4.442557, 3.905562, 3.730301], [5.060901, -0.13057, 6.232948], [3.289599, 2.65293, 6.232948], [0.0, -0.0, 0.0], [2.7835, 2.7835, 0.0], [-0.0, -0.0, 4.155298], [2.7835, 2.7835, 4.155298], [2.846686, -0.208468, 2.077649], [-0.063186, 2.575032, 2.077649], [2.720314, 0.208468, 6.232948], [0.063186, 2.991968, 6.232948]]}}, {"material": "SrTiO₃", "is_an_ordered_model_of_an_alloy": false, "strains_along_the_cell_vectors_in_the_plane_percent": [0.78, 0.78], "principal_strains_in_the_plane_percent": [0.78, 0.78], "strain_along_the_growth_percent": -0.55, "mean_bonds_A": {"Ti–O": 1.963}, "mean_B_O_B_angles_degrees": {"in the plane": 174.6, "across the plane": 172.1}, "electronic_permittivity_r2scan": 5.66, "share_of_exact_exchange": 0.177, "orbitals_of_the_edges_r2scan": {"valence": {"O 2p": 0.995, "Ti 3d": 0.005}, "conduction": {"O 2p": 0.006, "Ti 3d": 0.994}}, "gap_eV": {"r²SCAN": 2.289, "HSE06": 3.365, "dielectric-dependent hybrid": 3.44, "that hybrid with spin–orbit coupling": 3.429}, "structure_before_relaxing_A": {"symbols": ["O", "O", "O", "O", "O", "O", "O", "O", "O", "O", "O", "O", "Ti", "Ti", "Ti", "Ti", "Sr", "Sr", "Sr", "Sr"], "cell": [[5.567, 0.0, 0.0], [0.0, 5.567, 0.0], [0.0, 0.0, 7.77574]], "positions": [[1.252575, 1.530925, -0.194396], [4.036075, 1.252575, 0.194396], [1.530925, 4.314425, -0.194396], [4.314425, 4.036075, 0.194396], [0.278346, 0.0, 1.943935], [2.505154, 2.7835, 1.943935], [1.252575, 1.530925, 4.082266], [4.036075, 1.252575, 3.693473], [1.530925, 4.314425, 4.082266], [4.314425, 4.036075, 3.693473], [-0.278346, 0.0, 5.831805], [3.061846, 2.7835, 5.831805], [0.0, 0.0, 0.0], [2.7835, 2.7835, 0.0], [0.0, 0.0, 3.88787], [2.7835, 2.7835, 3.88787], [2.7835, 0.0, 1.943935], [0.0, 2.7835, 1.943935], [2.7835, 0.0, 5.831805], [0.0, 2.7835, 5.831805]]}, "structure_after_relaxing_A": {"symbols": ["O", "O", "O", "O", "O", "O", "O", "O", "O", "O", "O", "O", "Ti", "Ti", "Ti", "Ti", "Sr", "Sr", "Sr", "Sr"], "cell": [[5.567, 0.0, 0.0], [0.0, 5.567, 0.0], [0.0, 0.0, 7.769294]], "positions": [[1.391183, 1.392323, 7.675962], [4.174683, 1.391177, 0.093332], [1.392317, 4.175823, 7.675962], [4.175817, 4.174677, 0.093332], [0.133482, 6.7e-05, 1.942324], [2.650018, 2.783567, 1.942324], [1.391183, 1.392323, 3.977979], [4.174683, 1.391177, 3.791315], [1.392317, 4.175823, 3.977979], [4.175817, 4.174677, 3.791315], [5.433518, -6.7e-05, 5.826971], [2.916982, 2.783433, 5.826971], [0.0, 0.0, -0.0], [2.7835, 2.7835, -0.0], [0.0, 0.0, 3.884647], [2.7835, 2.7835, 3.884647], [2.783268, -0.0002, 1.942324], [0.000232, 2.7833, 1.942324], [2.783732, 0.0002, 5.826971], [-0.000232, 2.7837, 5.826971]]}}], "superlattice": {"thicknesses_A": {"LaScO₃": 22.9, "SrTiO₃": 25.3}, "atoms_held": [1, 3, 6, 8, 11, 14, 17, 20, 23, 26, 29, 31, 34, 36, 39, 42, 45, 48, 51, 53, 56, 59, 63, 66, 70, 73, 76, 79, 82, 85, 89, 92, 95, 98, 102, 105, 108, 111, 115, 118], "structure_before_relaxing_A": {"symbols": ["O", "O", "O", "O", "O", "O", "O", "O", "O", "O", "O", "O", "O", "O", "O", "O", "O", "O", "O", "O", "O", "O", "O", "O", "O", "O", "O", "O", "O", "O", "O", "O", "O", "Sc", "Sc", "Sc", "Sc", "Sc", "Sc", "Sc", "Sc", "Sc", "Sc", "Sc", "La", "La", "La", "La", "La", "La", "La", "La", "La", "La", "La", "O", "O", "O", "O", "O", "O", "O", "O", "O", "O", "O", "O", "O", "O", "O", "O", "O", "O", "O", "O", "O", "O", "O", "O", "O", "O", "O", "O", "O", "O", "O", "O", "O", "O", "O", "O", "O", "O", "O", "Ti", "Ti", "Ti", "Ti", "Ti", "Ti", "Ti", "Ti", "Ti", "Ti", "Ti", "Ti", "Ti", "Sr", "Sr", "Sr", "Sr", "Sr", "Sr", "Sr", "Sr", "Sr", "Sr", "Sr", "Sr", "Sr"], "cell": [[5.567, 0.0, 0.0], [0.0, 5.567, 0.0], [0.0, 0.0, 48.104347]], "positions": [[1.124443, 1.661438, 47.679349], [1.124443, 1.661438, 7.885599], [1.124443, 1.661438, 16.196196], [3.907943, 1.122062, 8.735595], [3.907943, 1.122062, 17.046192], [1.659057, 4.444938, 47.679349], [1.659057, 4.444938, 7.885599], [1.659057, 4.444938, 16.196196], [4.442557, 3.905562, 8.735595], [4.442557, 3.905562, 17.046192], [0.506099, 0.13057, 2.077649], [0.506099, 0.13057, 10.388246], [0.506099, 0.13057, 18.698843], [2.277401, 2.91407, 2.077649], [2.277401, 2.91407, 10.388246], [2.277401, 2.91407, 18.698843], [1.124443, 1.661438, 4.580296], [1.124443, 1.661438, 12.890893], [1.124443, 1.661438, 21.20149], [3.907943, 1.122062, 3.730301], [3.907943, 1.122062, 12.040898], [3.907943, 1.122062, 20.351495], [1.659057, 4.444938, 4.580296], [1.659057, 4.444938, 12.890893], [1.659057, 4.444938, 21.20149], [4.442557, 3.905562, 3.730301], [4.442557, 3.905562, 12.040898], [4.442557, 3.905562, 20.351495], [5.060901, 5.43643, 6.232948], [5.060901, 5.43643, 14.543545], [3.289599, 2.65293, 6.232948], [3.289599, 2.65293, 14.543545], [3.289599, 2.65293, 22.854142], [0.0, 0.0, 0.0], [0.0, 0.0, 8.310597], [0.0, 0.0, 16.621194], [2.7835, 2.7835, 8.310597], [2.7835, 2.7835, 16.621194], [0.0, 0.0, 4.155298], [0.0, 0.0, 12.465895], [0.0, 0.0, 20.776492], [2.7835, 2.7835, 4.155298], [2.7835, 2.7835, 12.465895], [2.7835, 2.7835, 20.776492], [2.846686, 5.358532, 2.077649], [2.846686, 5.358532, 10.388246], [2.846686, 5.358532, 18.698843], [5.503814, 2.575032, 2.077649], [5.503814, 2.575032, 10.388246], [5.503814, 2.575032, 18.698843], [2.720314, 0.208468, 6.232948], [2.720314, 0.208468, 14.543545], [0.063186, 2.991968, 6.232948], [0.063186, 2.991968, 14.543545], [0.063186, 2.991968, 22.854142], [1.391183, 1.392323, 24.703133], [1.391183, 1.392323, 32.472427], [1.391183, 1.392323, 40.241721], [4.174683, 1.391177, 24.889797], [4.174683, 1.391177, 32.659091], [4.174683, 1.391177, 40.428385], [4.174683, 1.391177, 0.093332], [1.392317, 4.175823, 24.703133], [1.392317, 4.175823, 32.472427], [1.392317, 4.175823, 40.241721], [4.175817, 4.174677, 24.889797], [4.175817, 4.174677, 32.659091], [4.175817, 4.174677, 40.428385], [4.175817, 4.174677, 0.093332], [0.133482, 6.7e-05, 26.738789], [0.133482, 6.7e-05, 34.508083], [0.133482, 6.7e-05, 42.277377], [2.650018, 2.783567, 26.738789], [2.650018, 2.783567, 34.508083], [2.650018, 2.783567, 42.277377], [1.391183, 1.392323, 28.774444], [1.391183, 1.392323, 36.543738], [1.391183, 1.392323, 44.313032], [4.174683, 1.391177, 28.58778], [4.174683, 1.391177, 36.357074], [4.174683, 1.391177, 44.126368], [1.392317, 4.175823, 28.774444], [1.392317, 4.175823, 36.543738], [1.392317, 4.175823, 44.313032], [4.175817, 4.174677, 28.58778], [4.175817, 4.174677, 36.357074], [4.175817, 4.174677, 44.126368], [5.433518, 5.566933, 22.854142], [5.433518, 5.566933, 30.623436], [5.433518, 5.566933, 38.39273], [5.433518, 5.566933, 46.162024], [2.916982, 2.783433, 30.623436], [2.916982, 2.783433, 38.39273], [2.916982, 2.783433, 46.162024], [-0.0, 0.0, 24.796465], [-0.0, 0.0, 32.565759], [-0.0, 0.0, 40.335053], [2.7835, 2.7835, 24.796465], [2.7835, 2.7835, 32.565759], [2.7835, 2.7835, 40.335053], [2.7835, 2.7835, -0.0], [-0.0, 0.0, 28.681112], [-0.0, 0.0, 36.450406], [-0.0, 0.0, 44.2197], [2.7835, 2.7835, 28.681112], [2.7835, 2.7835, 36.450406], [2.7835, 2.7835, 44.2197], [2.783268, 5.5668, 26.738789], [2.783268, 5.5668, 34.508083], [2.783268, 5.5668, 42.277377], [0.000232, 2.7833, 26.738789], [0.000232, 2.7833, 34.508083], [0.000232, 2.7833, 42.277377], [2.783732, 0.0002, 22.854142], [2.783732, 0.0002, 30.623436], [2.783732, 0.0002, 38.39273], [2.783732, 0.0002, 46.162024], [5.566768, 2.7837, 30.623436], [5.566768, 2.7837, 38.39273], [5.566768, 2.7837, 46.162024]]}, "structure_after_relaxing_A": {"symbols": ["O", "O", "O", "O", "O", "O", "O", "O", "O", "O", "O", "O", "O", "O", "O", "O", "O", "O", "O", "O", "O", "O", "O", "O", "O", "O", "O", "O", "O", "O", "O", "O", "O", "Sc", "Sc", "Sc", "Sc", "Sc", "Sc", "Sc", "Sc", "Sc", "Sc", "Sc", "La", "La", "La", "La", "La", "La", "La", "La", "La", "La", "La", "O", "O", "O", "O", "O", "O", "O", "O", "O", "O", "O", "O", "O", "O", "O", "O", "O", "O", "O", "O", "O", "O", "O", "O", "O", "O", "O", "O", "O", "O", "O", "O", "O", "O", "O", "O", "O", "O", "O", "Ti", "Ti", "Ti", "Ti", "Ti", "Ti", "Ti", "Ti", "Ti", "Ti", "Ti", "Ti", "Ti", "Sr", "Sr", "Sr", "Sr", "Sr", "Sr", "Sr", "Sr", "Sr", "Sr", "Sr", "Sr", "Sr"], "cell": [[5.567, 0.0, 0.0], [0.0, 5.567, 0.0], [0.0, 0.0, 48.104347]], "positions": [[1.230366, 1.65252, 47.972008], [1.124443, 1.661438, 7.885599], [1.122275, 1.66045, 16.192872], [3.907943, 1.122062, 8.735595], [3.901406, 1.117853, 17.05119], [1.67798, 4.35584, 47.984276], [1.659057, 4.444938, 7.885599], [1.656161, 4.444336, 16.195715], [4.442557, 3.905562, 8.735595], [4.440877, 3.905337, 17.061129], [0.45085, 0.109936, 2.11553], [0.506099, 0.13057, 10.388246], [0.489664, 0.131316, 18.696638], [2.344917, 2.872593, 2.06302], [2.277401, 2.91407, 10.388246], [2.28949, 2.898254, 18.693265], [1.110298, 1.675902, 4.561994], [1.124443, 1.661438, 12.890893], [1.05267, 1.707986, 21.142125], [3.888261, 1.106794, 3.74771], [3.907943, 1.122062, 12.040898], [3.890106, 1.107209, 20.3786], [1.670178, 4.455325, 4.551748], [1.659057, 4.444938, 12.890893], [1.632685, 4.421477, 21.106313], [4.45357, 3.890286, 3.743601], [4.442557, 3.905562, 12.040898], [4.4471, 3.878809, 20.447543], [5.061395, 5.434671, 6.238014], [5.060901, 5.43643, 14.543545], [3.284965, 2.652575, 6.231618], [3.289599, 2.65293, 14.543545], [3.1574, 2.736382, 22.885287], [0.020348, -0.027951, 0.061273], [0.0, 0.0, 8.310597], [-0.005989, 0.002028, 16.621744], [2.7835, 2.7835, 8.310597], [2.783272, 2.781836, 16.622744], [-0.015924, 0.001474, 4.167913], [0.0, 0.0, 12.465895], [0.019856, -0.004626, 20.757746], [2.793423, 2.782127, 4.159108], [2.7835, 2.7835, 12.465895], [2.745621, 2.768987, 20.760145], [2.815931, 5.375809, 2.065309], [2.846686, 5.358532, 10.388246], [2.836406, 5.35748, 18.715771], [5.516573, 2.592756, 2.071028], [5.503814, 2.575032, 10.388246], [5.496948, 2.581025, 18.726119], [2.717377, 0.20656, 6.228602], [2.720314, 0.208468, 14.543545], [0.062143, 2.989789, 6.232379], [0.063186, 2.991968, 14.543545], [0.033771, 2.968957, 22.794404], [1.285523, 1.477639, 24.570675], [1.391183, 1.392323, 32.472427], [1.401229, 1.393378, 40.230332], [4.118858, 1.327471, 24.983296], [4.174683, 1.391177, 32.659091], [4.182902, 1.418875, 40.439054], [3.94559, 1.244704, 0.404215], [1.450204, 4.212232, 24.585786], [1.392317, 4.175823, 32.472427], [1.377794, 4.174175, 40.229058], [4.228304, 4.105214, 24.990779], [4.175817, 4.174677, 32.659091], [4.157581, 4.198782, 40.438492], [4.326492, 3.935344, 0.415439], [0.219408, -0.00384, 26.732762], [0.133482, 6.7e-05, 34.508083], [0.166242, -0.010292, 42.270497], [2.584468, 2.767909, 26.733205], [2.650018, 2.783567, 34.508083], [2.613656, 2.774695, 42.283522], [1.433796, 1.365927, 28.802123], [1.391183, 1.392323, 36.543738], [1.371366, 1.392248, 44.360924], [4.220251, 1.404386, 28.558172], [4.174683, 1.391177, 36.357074], [4.16676, 1.368438, 44.076719], [1.394605, 4.146879, 28.799022], [1.392317, 4.175823, 36.543738], [1.425415, 4.169311, 44.357816], [4.174776, 4.192033, 28.555316], [4.175817, 4.174677, 36.357074], [4.179959, 4.138026, 44.072606], [5.246211, 5.477206, 22.892768], [5.42801, 5.56326, 30.619558], [5.433518, 5.566933, 38.39273], [5.324577, 5.519184, 46.120453], [2.94201, 2.781819, 30.621313], [2.916982, 2.783433, 38.39273], [3.039196, 2.747419, 46.20646], [-0.038611, 0.119651, 24.774762], [0.0, 0.0, 32.565759], [0.014535, -0.015022, 40.344392], [2.8179, 2.892738, 24.779394], [2.7835, 2.7835, 32.565759], [2.790871, 2.769164, 40.334889], [2.731808, 2.765351, 0.032336], [-0.032371, 0.034959, 28.668499], [0.0, 0.0, 36.450406], [-0.003923, 0.094543, 44.240458], [2.736611, 2.815117, 28.679093], [2.7835, 2.7835, 36.450406], [2.807468, 2.873435, 44.214931], [2.773352, 5.603904, 26.772062], [2.783268, 5.5668, 34.508083], [2.787195, 5.593692, 42.263842], [-0.001176, 2.822981, 26.765467], [0.000232, 2.7833, 34.508083], [0.009287, 2.8101, 42.261486], [2.743251, 0.145717, 22.822617], [2.775071, 0.00733, 30.636063], [2.783732, 0.0002, 38.39273], [2.776724, 0.080178, 46.128697], [5.5539, 2.792887, 30.630827], [5.566768, 2.7837, 38.39273], [5.583111, 2.866356, 46.125457]]}}, "run_times": ["r²SCAN relaxation of a strained layer in the DFT code, 4 runs (20 atoms): 21 to 106 s each on 16 vCPUs (AMD EPYC, Intel Xeon).", "r²SCAN bands and permittivity of a strained layer in the DFT code, 2 runs (20 atoms): 61 to 102 s each on 16 vCPUs (AMD EPYC, Intel Xeon).", "r²SCAN, HSE06, dielectric-dependent hybrid and spin–orbit levels of a strained layer in the DFT code, 2 runs (20 atoms): 113 to 160 s each on 16 vCPUs (AMD EPYC, Intel Xeon).", "r²SCAN relaxation of the superlattice (120 atoms): 353 s on 16 vCPUs (Intel Xeon)."]}